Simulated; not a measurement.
{"formula": "Hf2Ta2Ru", "space_group": "I4/mmm", "property": "Bader charges", "method": {"name": "r²SCAN, with Bader's analysis of the density", "program": "our DFT code", "known_error": "In our tests on over 100 crystals, our DFT code's and VASP's mean charges of an element differed by 0.01 e in the median, and by about 0.3 e at most, in perchlorates, where our DFT code's match a calculation with all the electrons."}, "notes": ["A Bader charge is not an oxidation state: in a salt it's usually smaller, and in an alloy it also counts how the atoms share the space.", "Our own script averages the atoms' charges, and gives any maximum of the density on a bond between two like atoms of a non-metal or metalloid to those atoms.", "Electrons between the atoms, as in an electride, count as an atom's unless the density has a maximum there.", "The values leave out spin–orbit coupling."], "structure": {"cell": {"a": 3.295, "c": 16.828}, "sites": [["Hf", "4e", 0, 0, 0.4054], ["Ta", "4e", 0, 0, 0.2054], ["Ru", "2a", 0, 0, 0]], "relaxed_in": "r²SCAN", "starting_structure": "a calculated one from the Alexandria database"}, "values": {"mean_charges_e": {"Hf": 1.22, "Ta": -0.37, "Ru": -1.7}, "mean_basin_volumes_Å3": {"Hf": 14.7, "Ta": 19.8, "Ru": 22.4}}, "ground_state": {"method": "r²SCAN", "program": "our DFT code", "energy_above_hull_meV_per_atom": 71, "magnetic_order": "none"}, "run_times": {"this_property": ["Our DFT code, r²SCAN single point with Bader charges (5 atoms, 1,125 k-points): 17 s on 4 vCPUs (AMD EPYC)."]}}